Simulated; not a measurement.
{"property": "formation energy and charge levels of a defect in a 2D semiconductor or insulator", "host": "monolayer MoTe₂ (2H)", "formula": "MoTe2", "defect": "Re on a site of Mo beside an adatom of H", "symbol": "Re_Mo–H_ad", "series": ["Atoms on a site of Mo, beside an adatom of H, in monolayer MoTe₂, with what is put in changing", "Monolayers with Re on the site of a cation beside H as an adatom, with the host changing"], "method": "Plane-wave PAW DFT in our DFT code, on a free-standing monolayer that repeats only in its plane, with no symmetry and no vibrations. r²SCAN+rVV10 made 123 rough relaxations in a cell of 36 sites at one k-point, from different sites, remade bonds, random moves and net spins, and from the lowest neutral shapes among 120 relaxations in the learned potential PET-MAD and in another. r²SCAN+rVV10 relaxed the lowest few at each charge in the main cell of 108 sites at Γ, and HSE06, which has no dispersion here, relaxed the lowest few of those, and each charge's shape at the next. r²SCAN+rVV10 also tried HSE06's lowest. rev-vdW-DF2 relaxed only r²SCAN+rVV10's lowest, or failing that HSE06's. Each of these three functionals has its own lattice, which is held. Forces were brought under 0.025 eV/Å. The charges from −2 to +2 were tried. The screened hybrid is a single point on HSE06's structure. It is r²SCAN with a share of exact exchange that follows the sheet's calculated screening, from 5% at short range to 100% at long range. Spin–orbit coupling is only in the values that name it, which are single points with any moment along the normal. Each listed charge's lowest state in the main cell was tested by our DFT code's search for lower electronic states. A charged cell is corrected to a lone defect by our own form of the dielectric-slab correction (after Komsa and others, Phys. Rev. X 4, 031044), with r²SCAN+rVV10's static polarisabilities and the far atoms' potentials.", "lab_check_and_known_error": "This kind missed its lab check for levels, sites and ionisation energies, and passed it for the type of doping. The levels were measured by tunnelling in Mo and W dichalcogenides on substrates, while these sheets are free, and are themselves uncertain by 0.1 to 0.35 eV. With spin–orbit shifts added, HSE06's one-electron levels missed 21 measured depths by 0.30 eV on average (14% of the gap, against a mark of 10%), mostly by being shallower, and ordered 87% of clearly different pairs rightly. Its charge transition levels missed 12 by 0.29 eV (15%), the screened hybrid's by 0.27 (14%), and both ordered only 55% rightly. HSE06 had the measured type of doping in 24 of 26 cases, and the site, shape or spin in 10 of 14, some of them measured on thicker crystals, and two hosts' ionisation energies missed by 3% on average. Before doubtful measurements were set aside those were 25 of 29, 10 of 15 and, for three hosts, 6%. No formation energy was checked against a measurement. In r²SCAN+rVV10, and mostly in Mo and W dichalcogenides, a cell about twice as large moved formation energies and levels by 0.02 eV on average (under 1% of the mean energy or gap), though a shallow carrier's can move by 0.2. In that functional VASP repeated 49 formation energies to 0.02 eV on average (0.7% of their mean size), and 99 levels to under 0.01 eV (0.3% of the gap). In 59 cases from across this kind, a search with three times the starts found an HSE06 state that was over 0.1 eV lower (4% of a typical gap) at 10 of 195 charges, by up to 0.85 eV, though at none in a Mo or W dichalcogenide.", "definitions": "A defect counts as named while its guests stay near their sites and no other atom leaves its own by most of a bond. Other defects of the same atoms, such as swaps, weren't searched in full. Charge transition levels are thermodynamic, between the lowest shapes and spins found at each charge, and include the weakly screened energy of charging a sheet in vacuum. Of the band gaps, only the screened hybrid's and G₀W₀'s have that energy too, so a level just beyond another method's edge (a negative depth) can be inside a free sheet's gap. The screened hybrid's depths can be a few tenths of an eV too large, as its gap is mostly wider than G₀W₀'s and lacks spin–orbit coupling. A substrate or a dielectric would narrow the gap, and make donors and acceptors shallower. A carrier spreads over the cell if its mean weight on the outer half of the atoms is over 60% of that on all. A charge that is only such a carrier isn't counted, and a method that doesn't hold a charge has no value for its levels. A defect that is positive at mid-gap acts as a donor, and one that is negative as an acceptor, while a neutral one may still be a deep trap. There two charges are given where a level lies within 0.1 eV, and a neutral defect's spread carrier counts as given up. The screening length is 2π times the in-plane polarisability. One-electron levels are Kohn–Sham eigenvalues above that method's valence band, aligned by the far atoms with no charge correction. They're among the ten bands on either side of the last filled one, less those that spread over the cell. Without spin or spin–orbit coupling each holds two electrons. HSE06's solid reservoirs have r²SCAN+rVV10's cells, which are scaled to its own minimum unless they hold layers, chains or molecules. In a limit that is rich in one of the host's elements, the monolayer sets the other's, and no further compound is considered. A method in which the monolayer is unstable against its elements has no such limits. Heights count from the bent sheet, and nearest atoms are in Å from the defect's middle, with z along the normal. Moments are Hirshfeld's. A small v is a vacancy.", "notes": ["HSE06 suits metals poorly, so its formation energies that rest on metallic Re are less sure, though the levels don't rest on that. In HSE06, r²SCAN+rVV10 and rev-vdW-DF2 that metal has a cohesion of about 6.8, 8.0 and 8.1 eV an atom.", "In HSE06 and r²SCAN+rVV10 neutral Re_Mo–H_ad is metastable, since the same atoms are lower as another defect, which is described at the end. No barrier between them was calculated, and no other neutral value is of that form.", "Re_Mo–H_ad(0) has another spin within 0.05 eV in HSE06, so its spin is undecided.", "In HSE06 the level to the charge -2 lies well inside the conduction band, and isn't listed.", "In HSE06 the charge +2 is stable over less than 0.15 eV, which is within the method's error."], "host_values": {"lattice_constants_Å": {"HSE06": [3.512], "r²SCAN+rVV10": [3.54], "rev-vdW-DF2": [3.538]}, "bonds_in_HSE06_Å": {"Mo–Te": [2.7]}, "band_gap_eV": {"HSE06": 1.57, "screened hybrid": 1.9, "r²SCAN+rVV10": 1.17, "rev-vdW-DF2": 1.11, "r²SCAN+rVV10 with spin–orbit coupling": 1.04, "G₀W₀ from r²SCAN, on HSE06's structure": 1.67}, "valence_band_from_the_vacuum_eV": {"HSE06": -5.22, "screened hybrid": -5.4, "r²SCAN+rVV10": -5.08, "rev-vdW-DF2": -5.08, "r²SCAN+rVV10 with spin–orbit coupling": -4.95}, "static_screening_length_in_r²SCAN+rVV10_Å": 67.6, "carriers_trapped_by_the_perfect_sheet": {"about": "In the same cells and methods, the sheet with no defect was searched for a pair of holes or of electrons that traps itself, from joined atoms and broken bonds, and in HSE06 for a single carrier, from a few distortions. A positive depth means that they are lower trapped than in the band, and a negative one that the state is metastable. No barrier to trapping was calculated, and none of this was checked against a measurement.", "states": [{"carriers": "an electron", "structure_in_HSE06": "No bond is made or broken. The largest moment is 0.78 μB, on Mo.", "transition": "(0/-1)", "below_the_conduction_band_eV": {"HSE06": -0.06, "screened hybrid": 0.02}}, {"carriers": "two electrons", "structure_in_HSE06": "No bond is made or broken. The largest moment is 0.80 μB, on Mo.", "transition": "(0/-2)", "below_the_conduction_band_eV": {"HSE06": -0.33, "screened hybrid": -0.24}}]}, "formation_energy_eV_per_formula_unit": {"HSE06": -1.0, "r²SCAN+rVV10": -0.66, "rev-vdW-DF2": -0.53}}, "formation_energy_when_neutral_eV": {"caution": "Some of these results are doubtful; see the notes after them.", "from hcp Re, H₂ gas and bcc Mo": {"HSE06": 2.68, "r²SCAN+rVV10": 2.83, "rev-vdW-DF2": 2.94}, "on the two limits": "They are lower bounds, since a guest's own compounds with the host's elements may form first, which can raise them by several eV.", "Mo-rich, with Re from hcp Re and H from H₂ gas": {"HSE06": 2.68, "r²SCAN+rVV10": 2.83, "rev-vdW-DF2": 2.94}, "Te-rich, with Re from hcp Re and H from H₂ gas": {"HSE06": 1.68, "r²SCAN+rVV10": 2.17, "rev-vdW-DF2": 2.41}, "notes_on_the_results": {"caution": ["At the charge 0 the same atoms were 1.0 eV lower as another defect, in HSE06, which isn't counted."]}}, "energy_to_part_it_into_its_two_neutral_defects_eV": {"HSE06": 0.31, "r²SCAN+rVV10": 0.25, "rev-vdW-DF2": 0.16}, "charge_with_the_Fermi_level_at_mid_gap": {"HSE06": "+1 or 0", "screened hybrid": "+1 or 0", "r²SCAN+rVV10": "+1 or 0", "rev-vdW-DF2": "+1 or 0"}, "charges_stable_within_the_gap": {"HSE06": [2, 1, 0, -1], "screened hybrid": [2, 1, 0, -1]}, "charge_transition_levels": [{"transition": "(+2/+1)", "caution": "Some of these results are doubtful; see the notes after them.", "from_the_vacuum_eV": {"HSE06": -5.11, "screened hybrid": -5.06, "r²SCAN+rVV10": -5.12, "rev-vdW-DF2": -5.09, "r²SCAN+rVV10 with spin–orbit coupling": -5.1}, "above_the_valence_band_eV": {"HSE06": 0.11, "screened hybrid": 0.34, "r²SCAN+rVV10": -0.04, "rev-vdW-DF2": -0.01, "r²SCAN+rVV10 with spin–orbit coupling": -0.15}, "below_the_conduction_band_eV": {"HSE06": 1.46, "screened hybrid": 1.56, "r²SCAN+rVV10": 1.22, "rev-vdW-DF2": 1.11, "r²SCAN+rVV10 with spin–orbit coupling": 1.19}, "notes_on_the_results": {"caution": ["At the charge +2 the same atoms were 0.7 eV lower as another defect, in r²SCAN+rVV10's rough search, which isn't counted. At the charge +1 the same atoms were 0.9 eV lower as another defect, in r²SCAN+rVV10's rough search, which isn't counted."]}}, {"transition": "(+1/0)", "caution": "Some of these results are doubtful; see the notes after them.", "from_the_vacuum_eV": {"HSE06": -4.51, "screened hybrid": -4.44, "r²SCAN+rVV10": -4.49, "rev-vdW-DF2": -4.45, "r²SCAN+rVV10 with spin–orbit coupling": -4.48}, "above_the_valence_band_eV": {"HSE06": 0.7, "screened hybrid": 0.96, "r²SCAN+rVV10": 0.58, "rev-vdW-DF2": 0.63, "r²SCAN+rVV10 with spin–orbit coupling": 0.47}, "below_the_conduction_band_eV": {"HSE06": 0.87, "screened hybrid": 0.94, "r²SCAN+rVV10": 0.59, "rev-vdW-DF2": 0.48, "r²SCAN+rVV10 with spin–orbit coupling": 0.57}, "notes_on_the_results": {"caution": ["At the charge +1 the same atoms were 0.9 eV lower as another defect, in r²SCAN+rVV10's rough search, which isn't counted. At the charge 0 the same atoms were 1.0 eV lower as another defect, in HSE06, which isn't counted."]}}, {"transition": "(0/-1)", "caution": "Some of these results are doubtful; see the notes after them.", "from_the_vacuum_eV": {"HSE06": -3.94, "screened hybrid": -3.89, "r²SCAN+rVV10": -3.96, "rev-vdW-DF2": -4.05, "r²SCAN+rVV10 with spin–orbit coupling": -3.95}, "above_the_valence_band_eV": {"HSE06": 1.28, "screened hybrid": 1.51, "r²SCAN+rVV10": 1.11, "rev-vdW-DF2": 1.03, "r²SCAN+rVV10 with spin–orbit coupling": 0.99}, "below_the_conduction_band_eV": {"HSE06": 0.29, "screened hybrid": 0.39, "r²SCAN+rVV10": 0.06, "rev-vdW-DF2": 0.08, "r²SCAN+rVV10 with spin–orbit coupling": 0.05}, "notes_on_the_results": {"caution": ["At the charge 0 the same atoms were 1.0 eV lower as another defect, in HSE06, which isn't counted. At the charge -1 the same atoms were 0.7 eV lower as another defect, in r²SCAN+rVV10's rough search, which isn't counted."]}}], "agreement_of_the_methods": "HSE06, r²SCAN+rVV10 and rev-vdW-DF2 agree on the sign of the formation energy from the elements, and span 0.26 eV, or 9% of the largest. HSE06, screened hybrid, r²SCAN+rVV10 and rev-vdW-DF2 agree on its charge at mid-gap, though a level lies close to there. From the vacuum, the 4 functionals' (+2/+1) levels span 0.06 eV, or 4% of HSE06's gap. From the vacuum, the 4 functionals' (+1/0) levels span 0.07 eV, or 4% of HSE06's gap. From the vacuum, the 4 functionals' (0/-1) levels span 0.16 eV, or 10% of HSE06's gap.", "states": [{"charge": 2, "method": "HSE06", "net_spin_μB": 0, "structure": "One Re lies on a site of Mo, with 6 Te at 2.66 and 2.68 (×5) Å and 6 Mo at 3.50 (×4) and 3.54 (×2) Å. One H lies 0.03 Å beyond the sheet's outer plane of atoms, in line with a site of Mo along the normal, with 1 Mo at 1.74 Å. The Re and the H are 4.07 Å apart.", "Bader_charges_e": ["Re +0.12", "H -0.21"], "one_electron_levels_in_the_gap_eV": {"HSE06": ["1.26: empty, 60% on Mo, 22% on Te, 16% on Re", "1.42: empty, 74% on Mo, 18% on Te, 8% on Re"], "r²SCAN+rVV10 with spin–orbit coupling": ["0.76 (×2): empty", "0.90 (×2): empty"]}, "charge_correction_eV": 2.57, "nearest_atoms": ["Re 1.82 -0.02 0.05", "H -1.82 0.02 1.88", "Mo -1.72 -0.01 0.14", "Te -3.61 -1.12 1.86", "Te -1.72 2.16 1.86", "Te 0.16 -1.10 1.82", "Te 0.04 -1.03 -1.68", "Te 1.80 1.98 -1.74", "Te 3.54 -1.03 -1.75", "Te 1.83 2.00 1.82", "Te 3.58 -1.04 1.80", "Mo 3.56 3.01 0.02", "Mo 5.31 -0.02 0.01", "Mo 3.54 -3.06 0.02", "Mo 0.06 3.01 0.05", "Mo 0.06 -3.10 0.05", "Mo -5.24 -0.02 0.05", "Mo -3.49 3.04 0.05", "Mo -3.47 -3.09 0.05", "Te -5.26 2.02 1.84", "Te -3.46 -1.03 -1.70", "Te -1.73 1.99 -1.71", "Te -1.71 -4.12 1.84"], "next_states_found": [{"higher_by_eV": {"HSE06": 0.21}, "net_spin_μB": 0, "structure": "One Re lies 0.11 Å along the normal from a site of Mo, with 1 H at 1.68 Å, 6 Te at 2.71 (×3) and 2.75 (×3) Å and 6 Mo at 3.54 Å. One H lies 1.79 Å along the normal from a site of Mo, with 1 Re at 1.68 Å. The Re and the H are 1.69 Å apart."}]}, {"charge": 1, "method": "HSE06", "net_spin_μB": 1, "structure": "One Re lies 0.22 Å sideways from a site of Mo, with 6 Te at 2.65 (×2) and 2.70 (×4) Å and 4 Mo at 3.32, 3.34, 3.47 and 3.60 Å. One H lies 0.03 Å beyond the sheet's outer plane of atoms, in line with a site of Mo along the normal, with 1 Mo at 1.73 Å. The Re and the H are 4.39 Å apart.", "largest_moments_μB": ["Re 0.62", "Mo 0.44", "Mo 0.13", "Mo -0.08", "Mo -0.06"], "Bader_charges_e": ["Re +0.17", "H -0.22"], "one_electron_levels_in_the_gap_eV": {"HSE06": ["0.33: up, filled, 50% on Mo, 29% on Te, 19% on Re", "1.39: down, empty, 70% on Mo, 22% on Te, 5% on Re", "1.45: down, empty, 67% on Mo, 18% on Te, 15% on Re"], "r²SCAN+rVV10 with spin–orbit coupling": ["0.34: filled", "0.89: empty", "1.03: empty"]}, "charge_correction_eV": 0.65, "nearest_atoms": ["Re 1.99 -0.04 0.03", "H -1.99 0.04 1.88", "Mo -1.85 0.04 0.15", "Te -3.68 -1.11 1.89", "Te -1.73 2.20 1.87", "Te 0.15 -0.98 1.75", "Te 0.04 -0.92 -1.61", "Te 1.77 2.01 -1.71", "Te 3.64 -1.03 1.85", "Te 3.60 -1.03 -1.82", "Te 1.80 2.02 1.77", "Mo 5.31 -0.02 0.00", "Mo 3.54 -3.00 0.01", "Mo 3.56 3.05 0.01", "Mo 0.04 -3.06 0.05", "Mo -0.01 3.11 0.04", "Mo -5.29 0.00 0.05", "Mo -3.51 3.07 0.06", "Te -5.28 2.05 1.83", "Mo -3.48 -3.04 0.05", "Te -3.51 -1.00 -1.72", "Te -1.72 -4.05 1.84", "Te -1.76 2.04 -1.70"], "next_states_found": [{"higher_by_eV": {"HSE06": 0.08}, "net_spin_μB": 1, "structure": "One Re lies 0.22 Å sideways from a site of Mo, with 6 Te at 2.64 (×2), 2.67 and 2.71 (×3) Å and 4 Mo at 3.32, 3.34 and 3.52 (×2) Å. One H lies 0.03 Å beyond the sheet's outer plane of atoms, in line with a site of Mo along the normal, with 1 Mo at 1.73 Å. The Re and the H are 3.92 Å apart."}]}, {"charge": 0, "method": "HSE06", "net_spin_μB": 2, "structure": "One Re lies 0.25 Å sideways from a site of Mo, with 6 Te at 2.63 (×2), 2.68 and 2.71 (×3) Å and 4 Mo at 3.29 (×2), 3.52 and 3.55 Å. One H lies 0.04 Å beyond the sheet's outer plane of atoms, with 1 Mo at 1.72 Å and 1 Te at 2.01 Å. The Re and the H are 4.41 Å apart.", "largest_moments_μB": ["Mo 0.95", "Re 0.57", "Mo 0.56", "Mo 0.11", "Mo -0.10", "Mo -0.10", "Mo -0.07"], "Bader_charges_e": ["Re +0.16", "H -0.22"], "one_electron_levels_in_the_gap_eV": {"HSE06": ["0.27: up, filled, 47% on Mo, 29% on Te, 23% on Re", "0.37: up, filled, 65% on Mo, 28% on Te, 5% on Re", "0.33: down, filled, 52% on Mo, 30% on Te, 16% on Re", "1.37: down, empty, 56% on Mo, 24% on Te, 18% on Re"], "r²SCAN+rVV10 with spin–orbit coupling": ["0.15: filled", "0.26: filled", "0.45: filled", "0.88: empty"]}, "nearest_atoms": ["Re 2.00 0.03 0.03", "H -2.00 -0.03 1.89", "Mo -1.91 0.03 0.18", "Te -3.75 -1.02 1.92", "Te -1.67 2.26 1.80", "Te 0.16 -0.85 1.77", "Te 0.02 -0.81 -1.60", "Te 1.74 2.12 -1.68", "Te 3.59 -0.91 -1.84", "Te 3.64 -0.91 1.87", "Te 1.78 2.14 1.73", "Mo 5.29 0.12 0.00", "Mo 3.56 -2.88 0.02", "Mo 3.57 3.19 0.00", "Mo 0.04 -2.93 0.06", "Mo 0.04 3.42 0.03", "Mo -3.54 -2.93 0.06", "Mo -5.29 0.12 0.06", "Te -1.74 -3.93 1.84", "Te -5.26 2.17 1.84", "Mo -3.51 3.19 0.06", "Te -3.55 -0.91 -1.73", "Te -1.70 2.12 -1.63"], "next_states_found": [{"higher_by_eV": {"HSE06": 0.04}, "net_spin_μB": 0, "structure": "One Re lies 0.25 Å sideways from a site of Mo, with 6 Te at 2.63 (×2), 2.68, 2.70 and 2.72 (×2) Å and 4 Mo at 3.29 (×2) and 3.54 (×2) Å. One H lies 0.04 Å beyond the sheet's outer plane of atoms, with 1 Mo at 1.70 Å and 1 Te at 2.01 Å. The Re and the H are 4.42 Å apart. Its moments are opposed (a broken-symmetry state), so this isn't a true gap between multiplets."}, {"higher_by_eV": {"HSE06": 0.08}, "net_spin_μB": 0, "structure": "One Re lies 0.38 Å sideways from a site of Mo, with 6 Te at 2.61 (×2), 2.71 (×3) and 2.72 Å and 4 Mo at 3.17, 3.22, 3.44 and 3.63 Å. One H lies 0.03 Å beyond the sheet's outer plane of atoms, in line with a site of Mo along the normal, with 1 Mo at 1.71 Å. The Re and the H are 4.54 Å apart."}]}, {"charge": -1, "method": "HSE06", "net_spin_μB": 1, "structure": "One Re lies 0.37 Å sideways from a site of Mo, with 6 Te at 2.61 (×2), 2.70 and 2.72 (×3) Å and 4 Mo at 3.17, 3.23, 3.46 and 3.62 Å. One H lies 0.06 Å beyond the sheet's outer plane of atoms, with 1 Mo at 1.69 Å and 1 Te at 2.03 Å. The Re and the H are 4.58 Å apart.", "largest_moments_μB": ["Mo 0.87", "Mo 0.26", "Mo -0.09", "Mo -0.08", "Mo -0.08", "Mo -0.06", "Mo 0.06"], "Bader_charges_e": ["Re +0.13", "H -0.23"], "one_electron_levels_in_the_gap_eV": {"HSE06": ["0.48: up, filled, 54% on Mo, 28% on Te, 17% on Re", "0.61: up, filled, 52% on Mo, 27% on Te, 20% on Re", "0.22: down, filled, 54% on Mo, 30% on Te, 15% on Re", "0.62: down, filled, 47% on Mo, 27% on Te, 25% on Re"], "r²SCAN+rVV10 with spin–orbit coupling": ["0.16: filled", "0.44: filled", "0.57 (×2): filled"]}, "charge_correction_eV": 0.64, "nearest_atoms": ["Re 2.08 0.05 0.02", "H -2.08 -0.05 1.93", "Mo -2.01 0.03 0.24", "Te -3.85 -1.03 1.92", "Te 0.15 -0.76 1.73", "Te -1.70 2.28 1.81", "Te -0.02 -0.74 -1.52", "Te 1.68 2.14 -1.66", "Te 3.62 -0.90 1.90", "Te 3.57 -0.91 -1.89", "Te 1.72 2.16 1.71", "Mo 5.25 0.09 -0.01", "Mo 3.50 -2.84 0.02", "Mo 3.51 3.20 -0.01", "Mo -0.01 -2.91 0.08", "Mo -0.02 3.47 0.04", "Mo -3.62 -2.94 0.07", "Mo -5.40 0.11 0.06", "Te -1.80 -3.89 1.85", "Te -5.33 2.16 1.85", "Mo -3.57 3.19 0.09", "Te -3.62 -0.90 -1.71", "Te -1.75 2.11 -1.58"], "next_states_found": [{"higher_by_eV": {"HSE06": 0.15}, "net_spin_μB": 1, "structure": "One Re lies 0.07 Å along the normal and 0.35 Å sideways from a site of Mo, with 6 Te at 2.62, 2.64, 2.71 (×2) and 2.74 (×2) Å and 4 Mo at 3.18, 3.20, 3.53 and 3.60 Å. One H lies 1.28 Å beyond the sheet's outer plane of atoms, leaning from its nearest atom, with 1 Te at 1.75 Å. The Re and the H are 3.39 Å apart. Its moments are opposed (a broken-symmetry state), so this isn't a true gap between multiplets."}, {"higher_by_eV": {"HSE06": 0.16}, "net_spin_μB": 3, "structure": "One Re lies 0.17 Å along the normal and 0.32 Å sideways from a site of Mo, with 1 H at 1.66 Å, 6 Te at 2.67, 2.70, 2.72 (×2), 2.76 and 2.78 Å and 3 Mo at 3.28, 3.40 and 3.44 Å. One H lies 1.82 Å along the normal and 0.42 Å sideways from a site of Mo, with 1 Re at 1.66 Å. The Re and the H are 1.65 Å apart."}]}], "lowest_neutral_shapes_of_the_search": [{"method": "r²SCAN+rVV10, roughly, in the small cell", "above_the_lowest_eV": 0.0, "net_spin_μB": 0, "structure": "One Re lies 0.14 Å along the normal and 0.30 Å sideways from a site of Mo, with 1 H at 1.67 Å, 6 Te at 2.67, 2.72 and 2.75 (×4) Å and 4 Mo at 3.34 (×2) and 3.55 (×2) Å. One H lies 1.80 Å along the normal and 0.41 Å sideways from a site of Mo, with 1 Re at 1.67 Å and 1 Te at 2.00 Å. The Re and the H are 1.66 Å apart."}, {"method": "r²SCAN+rVV10, roughly, in the small cell", "above_the_lowest_eV": 0.0, "net_spin_μB": 0, "structure": "One Re lies 0.08 Å sideways from a site of Mo, with 6 Te at 2.67, 2.70 (×4) and 2.73 Å and 5 Mo at 3.43, 3.49, 3.52, 3.56 and 3.63 Å. One H lies 1.20 Å beyond the sheet's outer plane of atoms, leaning from its nearest atom, with 1 Te at 1.84 Å. The Re and the H are 3.38 Å apart."}, {"method": "r²SCAN+rVV10, roughly, in the small cell", "above_the_lowest_eV": 0.02, "net_spin_μB": 2, "structure": "One Re lies 0.24 Å sideways from a site of Mo, with 6 Te at 2.65 (×2), 2.69 and 2.72 (×3) Å and 4 Mo at 3.31, 3.35, 3.53 and 3.57 Å. One H lies 0.02 Å beyond the sheet's outer plane of atoms, with 1 Mo at 1.72 Å and 1 Te at 2.00 Å. The Re and the H are 4.44 Å apart."}, {"method": "r²SCAN+rVV10, roughly, in the small cell", "above_the_lowest_eV": 0.04, "net_spin_μB": 0, "structure": "One Re lies 0.37 Å sideways from a site of Mo, with 6 Te at 2.63 (×2) and 2.73 (×4) Å and 4 Mo at 3.15, 3.20, 3.52 and 3.61 Å. One H lies 0.02 Å beyond the sheet's outer plane of atoms, leaning from its nearest atom, with 1 Mo at 1.71 Å. The Re and the H are 4.59 Å apart."}], "the_same_neutral_atoms_as_another_defect": {"lower_by_eV": {"HSE06": 1.01, "r²SCAN+rVV10": 1.0}, "method": "HSE06", "net_spin_μB": 0, "structure": "One Re lies 0.41 Å sideways from a site of Mo, with 6 Te at 2.61 (×2) and 2.73 (×4) Å and 4 Mo at 3.17 (×2) and 3.52 (×2) Å. One H lies in the sheet's middle plane, bridging two atoms, with 2 Mo at 1.85 Å. The Re and the H are 2.81 Å apart."}, "run_times": ["r²SCAN+rVV10 single point in our DFT code (36 atoms): 14 s on 4 vCPUs (AMD EPYC).", "r²SCAN+rVV10 rough relaxations of the search, up to eight in turn, in our DFT code, 20 runs (37 atoms): 82 to 2,243 s each on 4 vCPUs (AMD EPYC, Intel Xeon).", "relaxations with a learned potential, and not DFT (37 atoms): 10 s on one shared H100.", "relaxations with the learned potential PET-MAD, and not DFT (37 atoms): 68 s on 16 vCPUs (Intel Xeon).", "r²SCAN+rVV10 single point in our DFT code, 7 runs (108 to 109 atoms): 46 to 415 s each on 16 vCPUs (AMD EPYC, Intel Xeon).", "r²SCAN+rVV10 relaxation in our DFT code, 22 runs (109 atoms): 149 to 1,203 s each on 16 vCPUs (AMD EPYC, AMD EPYC 9755, Intel Xeon, Intel Xeon 6975P-C).", "HSE06 single point in our DFT code (108 atoms): 408 s on 16 vCPUs (AMD EPYC).", "HSE06 relaxation in our DFT code, 20 runs (109 atoms): 312 to 6,025 s each on 16 vCPUs (AMD EPYC, AMD EPYC 9755, Intel Xeon).", "HSE06 relaxation in our DFT code (109 atoms): 14 s on one H200.", "r²SCAN+rVV10 search for a lower electronic state in our DFT code, in which at least one calculation stopped for want of memory, 5 runs (109 atoms): 164 to 742 s each on 16 vCPUs (AMD EPYC, Intel Xeon, Intel Xeon 6975P-C).", "r²SCAN+rVV10 search for a lower electronic state in our DFT code, 2 runs (109 atoms): 325 to 1,850 s each on 60 vCPUs (AMD EPYC, Intel Xeon).", "HSE06 search for a lower electronic state in our DFT code (109 atoms): 130 s on one H200.", "HSE06 search for a lower electronic state in our DFT code, 8 runs (109 atoms): 1,746 to 10,675 s each on 32 vCPUs (AMD EPYC, AMD EPYC 9755, Intel Xeon).", "screened hybrid single point in our DFT code (108 atoms): 43 s on one H200.", "screened hybrid single point with a search for a lower electronic state in our DFT code, 5 runs (109 atoms): 65 to 267 s each on one H100.", "rev-vdW-DF2 single point in our DFT code (108 atoms): 52 s on 16 vCPUs (AMD EPYC).", "rev-vdW-DF2 relaxation with a search for a lower electronic state in our DFT code, 5 runs (109 atoms): 116 to 890 s each on 16 vCPUs (AMD EPYC, Intel Xeon).", "r²SCAN+rVV10 spin–orbit single point in our DFT code (108 atoms): 17 s on one H100.", "r²SCAN+rVV10 spin–orbit single point with a search for a lower electronic state in our DFT code, 5 runs (109 atoms): 29 to 99 s each on one H100.", "r²SCAN+rVV10 search for a lower electronic state in our DFT code, 5 runs (109 atoms): 513 to 1,713 s each on 16 vCPUs (AMD EPYC, Intel Xeon).", "r²SCAN+rVV10 search for a lower electronic state in our DFT code, 3 runs (109 atoms): 42 to 53 s each on one H100."]}